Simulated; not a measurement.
{"formula": "Na2S", "space_group": "Fm-3m", "property": "point defect", "of": {"defect": "Na vacancy"}, "method": {"name": "r²SCAN supercell at one k-point, searched from several starting structures in PBEsol, corrected for its size, and set against HSE06's band edges", "program": "VASP 6.6.1, with our DFT code for the band edges and the permittivity, and pydefect 0.10.1 for the correction", "known_error": "This sort of defect wasn't checked systematically, but donors' levels deeper than 0.1 eV were 0.4 eV from measured ones on average, and anion vacancies' 0.6 eV, and localised holes were up to 0.8 eV too deep; formation energies were 0.5 eV off for Schottky and Frenkel pairs, nearly all in halides, and a like calculation of neutral oxygen vacancies was 0.8 eV off."}, "notes": ["Charges from +1 to −1 were calculated, in a supercell of 48 atoms whose images lie 11.3 Å apart. There, at one mean-value k-point, away from Γ, VASP relaxed six defect structures with PBEsol, and then, with r²SCAN, the best at each charge that the defect held. A relaxation stops, often at its first step in the second functional, once it is predicted to gain under 4 meV more in the first or 8 meV in the second, and that gain is counted. One that runs out of steps may have up to 50 meV left. The size correction (after Kumagai and Oba) uses a static permittivity of 6.2.", "The remaining notes are on the crystal's structure and ground state.", "The gap in r²SCAN is typically 20 to 30% too narrow, by our tests."], "caution": "Some of these results are doubtful; see the notes after them.", "values": {"host_band_gap_eV": 3.53, "stable_charges": [0, -1], "further_charges_may_be_stable": true, "transition_levels": [{"charges": "0/-1", "above_valence_band_eV": 1.3, "below_conduction_band_eV": 2.23, "kind": "hole localised at the defect"}], "formation_energy_with_fermi_level_at_valence_band_top_eV": {"0": 1.07, "-1": 2.37}, "formation_energy_with_fermi_level_in_mid_gap_eV": 0.61, "growth_for_these_energies": {"favours_the_defect": "most", "chemical_potentials_from_elements_at_0_K_eV": {"Na": -1.81}, "in_equilibrium_with": ["solid Na₂S₂ from the Materials Project"]}, "opposite_growth": {"chemical_potentials_from_elements_at_0_K_eV": {"Na": 0.0}, "in_equilibrium_with": ["elemental Na"], "adds_to_formation_energy_eV": 1.81}, "unpaired_electrons": {"0": 1, "-1": 0}, "capture_of_a_carrier": {"charge_before": 0, "captures": "electron", "zero_phonon_line_eV": 2.23, "relaxation_energy_eV": 0.63, "mean_phonon_energy_meV": 27, "huang_rhys_factor": 23.5, "classical_barrier_to_nonradiative_capture_eV": 1.0, "emission_peak_if_radiative_eV": 1.59, "emission_width_at_300_K_eV": 0.44}}, "structure": {"cell": {"a": 6.509}, "sites": [["Na", "8c", 0.25, 0.25, 0.25], ["S", "4a", 0, 0, 0]], "relaxed_in": "r²SCAN", "starting_structure": "a measured one from the Crystallography Open Database"}, "ground_state": {"method": "r²SCAN", "program": "our DFT code", "energy_above_hull_meV_per_atom": 0, "magnetic_order": "none"}, "notes_on_the_results": {"notes": ["Aligned by the mean electrostatic potential, HSE06's valence-band top lies 0.42 eV below r²SCAN's, and its conduction-band bottom level with r²SCAN's, whose gap is 3.11 eV with the supercell's settings. Unless it is said below, a deep level stays put while those edges move, so its depth changes by that edge's shift.", "At the level (0/−1) the hole is localised on a single S (one with 7 Na neighbours). Its energy is taken from the orbital that it empties, in the distorted cell with that orbital filled, since r²SCAN would spread it out, and moves with the valence-band top from r²SCAN to HSE06. It isn't known whether the defect can turn positive, since no starting structure put a second hole into the first one's distortion.", "At a charge of −1, its 4 nearest S (at first 2.82 Å away) move about 0.2 Å outwards, and its 6 nearest Na (at first 3.25 Å away) move about 0.25 Å inwards. At a charge of 0 the defect has the localised hole. 83% of its orbital is on one S. The S's 7 bonds to Na, of 2.75 Å, lengthen by between 0.13 and 0.21 Å.", "At a charge of 0 the defect can capture an electron from the conduction-band bottom, which frees 2.23 eV. The atoms then move, by 2.4 amu^½ Å in mass-weighted distance, and give 0.63 eV to phonons, so the emission peaks at 1.59 eV. Of that relaxation, 0.27 eV is the correction for the cell's size, mostly for the ions' polarisation beyond it. The motion and its forces are only those within the cell. By the forces that set off that motion, the phonons' mean energy is 27 meV, and so the Huang–Rhys factor is 24. That makes the band 0.31 eV wide at half its height in the cold, and 0.44 eV at 300 K. The two states' parabolas cross 1.0 eV up, which is the classical barrier to capture without light. Any error in HSE06's gap passes into these energies. Stiff modes rule the phonons' mean energy, so the Huang–Rhys factor is a lower bound. In our tests in GaN, this method's emission peaks were 0.15 to 0.9 eV too low.", "By this method a hole also traps itself in the perfect crystal, by 0.32 eV, so no more than the rest of its depth binds it to the defect.", "With the Fermi level less than 1.15 eV below the conduction-band bottom its energy is below zero, so it would form until it had pushed the Fermi level back.", "HSE06 often makes so wide a gap too narrow, by a few tenths of an eV or, in the widest, by over 2 eV, so levels may lie further from one edge or both than is given, and one just inside the true gap may be missed. The edges' error also passes into the formation energies of charged states, and of those with a shallow or localised carrier.", "The remaining notes are on the crystal's structure and ground state.", "Learned potentials relaxed some other structures of this formula and put them higher, and DFT didn't calculate them, so one may still be lower."]}, "run_times": {"this_property": ["Our DFT code, r²SCAN single point (3 atoms, 5×5×5 k-mesh): 5 s on 4 vCPUs (AMD EPYC).", "Our DFT code, HSE06 single point with band energies (3 atoms, 4×4×4 k-mesh, bands at 1 k-point): 8 s on 16 vCPUs (AMD EPYC).", "Our DFT code, r²SCAN single point with band energies (3 atoms, 7×7×7 k-mesh, bands at 4 k-points): 5 s on 4 vCPUs (AMD EPYC).", "Our DFT code, r²SCAN DFPT Γ-point phonons, permittivity and Born charges with their ground state (3 atoms, 5×5×5 k-mesh, further k-points of its own for the field's response): 16 s on 4 vCPUs (Intel Xeon).", "pydefect, finite-size charge corrections, 8 runs: 2 to 4 s each on 4 vCPUs (Intel Xeon), summing to 23 s.", "Its runs, timed or not, include those on the perfect crystal, and any on an element, but not those behind its hull of competing phases."]}}